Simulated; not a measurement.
{"step": "HF* + O* → OH* + F*", "face": "tetragonal WSi₂(112)", "about": "Part of a network of reactions for the thermal atomic layer deposition of WSi2 on itself. The slab was cut from the crystal at rev-vdW-DF2's lattice (a = 3.226, c = 7.858 Å), and is 8.4 Å thick, with its lowest 57% of atoms held and Si outermost. In rev-vdW-DF2 it had the lowest surface energy of 19 endings of 9 low-index faces that aren't polar, each in its smallest cell, at chemical potentials midway between those of the film's equilibria with its two neighbouring solids. In rev-vdW-DF2's tests of this slab with Cl, CO and an adatom, a finer k-mesh than the energies' moved an energy of adsorption by up to 0.005 eV (0.3%), a wider cell (where the site was the same) by 0.04 eV (2.4%), and more held layers by 0.09 eV (5.5%), where the percentages are of those energies' mean size. Its outer atoms shift off their symmetric places, in patterns that lie within 0.02 eV a cell of one another. The film is taken to be this form of the crystal, though it may grow in another, or be amorphous.", "method": "Plane-wave PAW DFT in our DFT code. rev-vdW-DF2 made the structures and vibrations, from starts that learned potentials proposed, and r²SCAN+rVV10, optB88-vdW and RPBE are single points on those structures. optB88-vdW is close kin to rev-vdW-DF2, so their agreement shows little, and RPBE has no dispersion, so it binds large fragments too weakly. A star marks what is adsorbed. Each fragment is alone in its cell on a clean face, where a film that grows is crowded and rough. Energies are electronic, with no zero-point energy unless they say so. The slab is W24Si60, with its lowest 48 atoms held, in a cell of 1.24 nm² by 25 Å, with a dipole correction. Its k-mesh is 2×2 shifted for structures and 3×3 for energies, which are extrapolated from a Gaussian smearing of 0.2 eV. Each energy had a search for lower electronic states. rev-vdW-DF2's also tested for a magnet, and the other methods have spin only where it found one. Wavenumbers are with the slab held still, so by the reduced mass the stretch of a bond to one of its atoms is too low, by up to about half where that atom is much the lighter. Reactants and products are each at their lowest found, and apart, from runs that aren't among those timed here. Atoms count as bonded within 1.22 times the sum of their covalent radii plus 0.1 Å, and hollows of different stacking aren't told apart.", "search": "The learned potential PET-MAD began 18 scans and 40 guesses with the bonds half made, and refined the lowest, which it also tried at 24 other places. Another learned potential climbed from 32 copies of the lowest tops. DFT tried 3 of the lowest paths, and a lower one may exist. Moves between sites and conformers are taken to be faster than the step. One calculator jumped between all these structures, which is the likely cause of any warning on its trajectory's energy.", "known_errors": ["Against 15 barriers of small molecules on Ru, Rh, Ir and NiAl, derived from measurements (three are those of functionals that match molecular beams, one of them RPBE), the mean absolute error was 0.41 eV (46% of the mean size) in rev-vdW-DF2, 0.50 (55%) in r²SCAN+rVV10, 0.35 (39%) in optB88-vdW and 0.16 (18%) in RPBE. On average rev-vdW-DF2 put the 7 from the gas 0.56 eV (77%) too low, the 5 splittings on the surface 0.29 eV (31%) too low and the 3 recombinations 0.28 eV (22%) too high. In rev-vdW-DF2, 29 differences between them of over 0.2 eV (0.87 on average) were 58% off, and 86% had the right sign. So rev-vdW-DF2 missed our pass mark (0.2 eV and 25%, with differences under 50% off and 85% right in sign). RPBE met it. Trends between faces are barely tested. No measured case had a halogen, a precursor or a large ligand, or was on Mo or a silicide.", "A random 162 steps were searched again on PET-MAD alone, about three times as hard and from another seed. In rev-vdW-DF2 its top was over 0.1 eV lower (about 14% of a typical barrier) in 24, and that much higher in 11. Only 10 of the lower ones were converged saddles that lead to the products, and those were at most 0.5 eV lower.", "As a test of the program alone, VASP made r²SCAN+rVV10 single points on the same structures for 1099 steps of smaller fragments without spin. Its barriers differed from our DFT code's by a mean 0.004 eV (0.6% of their mean size), and by at most 0.03."], "outcome": "The top is a saddle that was converged on DFT's forces, with a negative curvature along its mode. DFT relaxations from its two sides gave the structures before and after it. Those could stop at 0.05 eV/Å, so either may be a shelf and no true minimum. The saddle's mode hardly changes the reacting F–H or H–O distance, so it's mainly another motion, such as a turn, a slide or an approach to the slab.", "top_above_the_reactants_eV": {"rev-vdW-DF2": -0.21, "r²SCAN+rVV10": -0.18, "optB88-vdW": -0.21, "RPBE": -0.16, "range": "0.05 eV, 26% of their mean size (0.03 eV without RPBE)"}, "reaction_energy_eV": {"rev-vdW-DF2": -1.95, "r²SCAN+rVV10": -2.1, "optB88-vdW": -1.95, "RPBE": -2.09, "range": "0.15 eV, 7% of their mean size (0.15 eV without RPBE)", "signs": "agree"}, "rates": {"about": "By transition-state theory, at kT/h over the highest in free energy of the top and the two sides, with no tunnelling, diffusion or count of equivalent paths. Where two fragments meet, a constant is per site, and is to be multiplied by both coverages. The adsorbate's atoms vibrate harmonically on a rigid slab, with imaginary modes and those under 50 cm⁻¹ raised to that, which understates the entropy of what is loosely bound.", "°C": [200, 300, 400], "forward": {"rev-vdW-DF2_zero_point_change_to_the_top_eV": 0.03, "rev-vdW-DF2_prefactor_over_the_top_at_300_°C_per_s": "3.8e+11", "log10_rate_constant_per_s": {"rev-vdW-DF2": [13.0, 13.1, 12.8], "r²SCAN+rVV10": [13.0, 12.8, 12.6], "optB88-vdW": [13.0, 13.1, 12.8], "RPBE": [13.0, 12.7, 12.5], "range": [0.0, 0.4, 0.3], "range_without_RPBE": [0.0, 0.3, 0.2]}}, "backward": {"rev-vdW-DF2_zero_point_change_to_the_top_eV": -0.02, "rev-vdW-DF2_prefactor_over_the_top_at_300_°C_per_s": "3.3e+12", "log10_rate_constant_per_s": {"rev-vdW-DF2": [-6.4, -2.7, -0.4], "r²SCAN+rVV10": [-7.9, -4.2, -1.8], "optB88-vdW": [-6.4, -2.7, -0.4], "RPBE": [-7.8, -4.2, -1.8], "range": [1.5, 1.5, 1.4], "range_without_RPBE": [1.5, 1.5, 1.4]}}}, "in_rev-vdW-DF2": {"apart": {"HF*": "no bond to the slab", "O*": "O to 2 Si", "F*": "F to 1 Si", "OH*": "O to 1 Si"}, "along_the_path": {"before": {"eV_against_the_top_on_the_structures_mesh": -0.02, "parting_F1–H2_Å": 0.97, "forming_H2–O3_Å": 1.65, "bonded": "O to 2 Si"}, "top": {"eV_against_the_top_on_the_structures_mesh": 0.0, "parting_F1–H2_Å": 0.96, "forming_H2–O3_Å": 1.62, "bonded": "O to 2 Si"}, "after": {"eV_against_the_top_on_the_structures_mesh": -0.94, "parting_F1–H2_Å": 2.46, "forming_H2–O3_Å": 0.99, "bonded": "F to 1 Si; O to 2 Si"}}, "at_the_top": {"bonds_to_the_slab_Å": {"O3–Si(s)": [1.73, 1.74]}, "own_bonds_Å": {"F1–H2": 0.96}, "bader_charge_e": -1.67, "bader_charges_e": {"F1": -0.76, "H2": 0.7, "O3": -1.61}, "work_function_eV": {"clean": 4.63, "with_it": 5.03}, "largest_move_of_a_slab_atom_Å": 0.31, "wavenumbers_cm-1": "26i 59 157 218 460 587 727 834 3253", "structure_Å": "F1 0.00 0.00 2.47; H2 -0.75 0.16 1.88; O3 -1.97 0.24 0.81; Si(s) -2.41 -0.97 -0.35; Si(s) -2.75 1.55 0.00"}}, "notes": ["In rev-vdW-DF2, r²SCAN+rVV10, optB88-vdW, RPBE the top lies below the reactants or the products, so the barrier is only the rise to the higher of those."], "doubts": ["Some of these results are doubtful; see the notes after them."], "notes_on_the_results": {"doubts": ["O* moves distant atoms of the slab by up to 0.49 Å, so its energy may include a change of the face itself.", "The minimum just before the top, with the reactants side by side, lies 0.25 eV below them apart, so the barrier from there is that much higher."]}, "run_times": ["a search for a fragment's poses with the learned potential PET-MAD (86 atoms): 219 s on 16 vCPUs (AMD EPYC).", "a search for a step's saddles with the learned potential PET-MAD (87 atoms): 1,483 s on 16 vCPUs (AMD EPYC).", "rev-vdW-DF2 search for a saddle and its ends in our DFT code, with the learned potential PET-MAD choosing the steps, 2 runs (87 atoms): 482 to 651 s each on 16 vCPUs (AMD EPYC).", "rev-vdW-DF2 relaxation of a slab in our DFT code (84 atoms): 26 s on 16 vCPUs (AMD EPYC).", "rev-vdW-DF2 single point on a slab in our DFT code, with a search for lower electronic states, 3 runs (84 to 87 atoms): 16 to 240 s each on 16 vCPUs (AMD EPYC).", "r²SCAN+rVV10 single point on a slab in our DFT code, with a search for lower electronic states, 2 runs (84 to 87 atoms): 82 to 191 s each on 16 vCPUs (AMD EPYC).", "optB88-vdW single point on a slab in our DFT code, with a search for lower electronic states, 2 runs (84 to 87 atoms): 29 to 58 s each on 16 vCPUs (AMD EPYC).", "RPBE single point on a slab in our DFT code, with a search for lower electronic states, 2 runs (84 to 87 atoms): 19 to 44 s each on 16 vCPUs (AMD EPYC).", "searches for saddles and their ends with a learned potential, and not DFT (87 atoms): 36 s on one shared H100.", "rev-vdW-DF2 force constants of an adsorbate by finite differences in our DFT code (87 atoms): 263 s on 16 vCPUs (AMD EPYC)."]}